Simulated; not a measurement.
{"formula": "Ba6Bi2SbAs", "space_group": "P2_1/c", "property": "spin–orbit splittings at the band edges", "method": {"name": "r²SCAN with spin–orbit coupling", "program": "dft", "known_error": "In our tests on 11 semiconductors with no atom heavier than tellurium, r²SCAN's split-off energies were typically 5% under the measured ones (in Carrier and Wei, arXiv:cond-mat/0403409), while its gaps are usually too narrow, and its spin splittings have had only one test against measurement (Sakano et al., arXiv:1205.3005)."}, "notes": ["The bands, and so the gap, were made self-consistent with spin–orbit coupling, with no atom moved.", "The crystal has an inversion, which with time reversal keeps every level twofold, so no band's spins are split.", "The remaining notes are on the crystal's structure and ground state.", "Without spin–orbit coupling, the gap in r²SCAN+rVV10 of a compound of Pb, Bi or Po can be far wider than the real one, as it is in PbTe and Bi₂Te₃.", "With spin–orbit coupling a gap in r²SCAN+rVV10 is usually too narrow, so it needn't be nearer the real one than the gap without."], "values": {"r²SCAN_gap_without_the_coupling_eV": 0.99, "r²SCAN_gap_with_the_coupling_eV": 0.8, "valence_top_at": "Γ", "conduction_bottom_at": "Γ", "valence_spin_splitting_meV": 0, "valence_spin_splitting_coefficient_α_eV_Å": 0, "conduction_spin_splitting_meV": 0, "conduction_spin_splitting_coefficient_α_eV_Å": 0}, "structure": {"cell": {"a": 8.48, "b": 9.148, "c": 14.705, "beta": 125.13}, "sites": [["Ba", "4e", 0.1251, 0.1823, 0.4336], ["Ba", "4e", 0.2535, 0.6948, 0.4304], ["Ba", "4e", 0.3985, 0.0697, 0.257], ["Bi", "4e", 0.2215, 0.0807, 0.7494], ["Sb", "2a", 0, 0, 0], ["As", "2d", 0.5, 0, 0.5]], "relaxed_in": "r²SCAN+rVV10", "starting_structure": "a calculated one from the Alexandria database"}, "ground_state": {"method": "r²SCAN+rVV10", "program": "dft", "energy_above_hull_meV_per_atom": 56, "magnetic_order": "none"}, "notes_on_the_results": {"notes": ["Without the coupling, neither edge is a threefold level that lies clear of the other bands, so no split-off energy is given."]}, "run_times": {"this_property": ["r²SCAN single point (20 atoms, 12 k-points): 21 s on 4 vCPUs (AMD EPYC).", "r²SCAN single point (20 atoms, 48 k-points): 19 s on 16 vCPUs (AMD EPYC).", "r²SCAN single point with band energies, 2 runs (20 atoms, 24 k-points): 35 s (bands at 26 k-points) and 42 s (bands at 80 k-points) on 16 vCPUs (AMD EPYC).", "r²SCAN+SOC single point with band energies (20 atoms, 24 k-points, with a search for the band edges over many further k-points): 60 s on 16 vCPUs (AMD EPYC).", "Together these used 43 vCPU-minutes."]}}